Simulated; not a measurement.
{"title": "Selective deposition: the packing of a layer of AcOH [acetic acid] on amorphous TiO₂ with 4.1 OH per nm²", "series": [{"series": "Selective deposition: a layer of AcOH [acetic acid] on each surface", "what_changes": "the surface"}, {"series": "Selective deposition: a layer of each inhibitor on amorphous TiO₂ with 4.1 OH per nm²", "what_changes": "the inhibitor"}], "layer": "a layer of C₂H₃O₂ from AcOH, held by O–Ti bonds, in place of some of the face's OH", "equation": "AcOH + OH* → C₂H₃O₂* + H₂O", "notation": "A star marks what is bound to the surface.", "method": {"slab": "The slab is a free film of fixed area, which a learned potential quenched from the melt and r²SCAN+rVV10 relaxed. Its lower part is held, and its back is bare. r²SCAN+rVV10 chose the places of three split water molecules on top, and found none of the potential's annealed forms lower. For this record DFT relaxed all but the 47 held atoms of the slab's 117 (Ti₃₆H₆O₇₅), in a periodic cell of 13.00 by 13.00 Å at 120° (1.46 nm²) that is 30 Å high.", "dft": "Plane-wave PAW DFT in our DFT code, with a cutoff of 540 eV (around which the plane waves fade out), the Γ point alone, Gaussian smearing of 0.01 eV and a dipole correction. Each gas is one molecule in a box, at the same cutoff. Structures were converged on r²SCAN+rVV10's own forces, nearly always to 0.04 eV/Å, and to 0.1 unless a doubt says otherwise, by our optimiser, in which a learned potential only chooses the next point. Each energy is then a single point with a search for lower electronic states, magnetic ones included. The values in HSE06-D3(BJ), optB88-vdW, rev-vdW-DF2 and ωB97M-V are such single points on r²SCAN+rVV10's structures, and not those methods' own minima or saddles. VASP 6.6.1 repeated r²SCAN+rVV10's single points, with its own PAW datasets and a cutoff of 600 eV.", "form": "Its form is the product of a first reaction on the clean face: condensation of its O–H with the face's O–H group. Our rule on r²SCAN+rVV10's rates picked it as the likeliest to last, of the forms that were calculated.", "search": "Molecules were added one at a time, from 476 starts in all, which the potential PET-MAD (PET-MAD-S 1.6, learned from r²SCAN without spin), with D3(BJ) added, relaxed and ranked. In that search each took the lowest site that was left, and the earlier ones kept theirs, though DFT may have preferred other sites at each coverage. The best were also annealed from 450 K with a second learned potential. At each listed coverage DFT took a few steps from the best few of each search, and relaxed the lowest. A lower packing may exist."}, "known_errors": ["This method's transition states missed our check against measurements: r²SCAN+rVV10 put 18 of 19, mostly of small molecules on silicon and metals, lower against the gas than experiments do, and was off by 0.38 eV on average (76% of their mean size, or 3.7 decades in a rate at 250 °C), and rev-vdW-DF2 by 0.30 eV (59%). A second check judged r²SCAN+rVV10's mean errors by pass marks that we fixed beforehand. Its measurements are mostly of small molecules, and its desorptions mostly of weakly bound ones, near 200 K. The 55 free-energy barriers to desorption from metals were 22% off, mostly too high, which passes, but is no better than guessing one value for all (rev-vdW-DF2 was 30% off, mostly too low, and misses). Without Au and Ag r²SCAN+rVV10's error is 32%, which would miss. The 31 on bare oxides and graphite were 18% off, which passes (rev-vdW-DF2 was 29% off, and misses). The 20 prefactors of desorption were 1.5 decades off, mostly too high, which only just passes, but is no better than guessing one value for all. The 16 free-energy barriers to a first reaction on metals were 26% off, mostly too low, which misses (rev-vdW-DF2 was 26% off, mostly too low, and misses). The 14 free-energy barriers to a layer's decomposition on metals were 51% off, mostly too high, which misses, and is no better than guessing one value for all (rev-vdW-DF2 was 50% off, and misses). The worst was four times too high, in a perfect layer that left its fragments no free site, and 3 more layers gave no value. The 10 chances that a precursor reacts at a collision were 4.2 decades off, too high in 8, which misses, and is no better than guessing one value for all (rev-vdW-DF2 was 4.0 decades off, too high in 8, and misses). About half of those references are our estimates from the dose that saturates a face, whereas the calculation is for its best site. The 12 chances that H₂ or CH₄ reacts at a collision with a metal were 1.6 decades off, too high in 12, which passes (rev-vdW-DF2 was 1.0 decades off, too high in 10, and passes). The 43 full layers' densities were 27% off, which misses. On metals the outcome was right for 42 of 43 molecules that react on heating, and 18 of 27 that leave whole, which misses. Another 5 of its slowest cases hadn't ended. No rate was checked for a precursor of Mo, Ru or Hf, on a native oxide, or for any precursor on a layer.", "Of 30 random early layers that were searched again, twice as hard and from another seed, 28 (nine on conductors) were compared in r²SCAN+rVV10, as the other two had since been given another form. The full layer's count changed in 10 (36%), by one molecule in seven and by two in three, so its density is rough. At the same coverage the mean energy of adding moved by 0.05 eV on average (4% of its mean size), either way. The first molecule's moved by over 0.1 eV in five, and by 0.69 eV (32%) at most.", "This is one patch of 1.5 nm² of one glass, whose sites differ from each other and from other patches'. It has a hollow about 5 Å deep. In r²SCAN+rVV10 its three water molecules gain 1.35, 1.05 and 0.44 eV in turn, so the last is too weakly bound to stay even in moist air, and the second would probably desorb in a hot, dry reactor.", "Every molecule takes one form, that of the first on the clean face, and counts only if it lies about as close to the face as that. Later reactions, such as further bonds to the face or cross-links, are left out, as are the barriers to adding each molecule. The cell holds a whole number of molecules, so the density comes in steps of 0.68 per nm². A real layer has disorder and gaps that so small a cell can't show.", "Energies are electronic ones, extrapolated to no smearing, with no zero-point, thermal or entropy terms and no spin–orbit coupling. They hold for this slab and coverage, and the slab's size wasn't varied for this case.", "These are calculated steps on ideal slabs, and no forecast of whether or where a film grows, even where the methods agree. A rule that we built on such steps called 22 of 50 published cases of selective deposition rightly (44%), where always saying “no selectivity” gets 25."], "coverages": {"about": "An energy of adding is the equation's, for each molecule that was added since the row before, and is negative where that is favourable. Heights are those of each molecule's top atom above the clean face's four highest heavy atoms. The hidden share and the widest opening (a circle's diameter) are of the molecules' van der Waals spheres, seen from straight above. The spacing is the mean distance to the nearest molecule's foot. Charges are Bader's, for each molecule's largest fragment. All but the energies are r²SCAN+rVV10's.", "in_order": [{"molecules": 0, "per_nm2": 0.0, "protons_on_the_face": {"O–H": 6}, "dipole_e_Å": 0.3, "levels_from_the_vacuum_eV": {"highest_filled": -7.82, "lowest_empty": -4.6}}, {"molecules": 1, "per_nm2": 0.7, "energy_of_adding_eV": {"r²SCAN+rVV10": -0.78, "rev-vdW-DF2": -0.64, "optB88-vdW": -0.71, "HSE06-D3(BJ)": -0.73, "ωB97M-V": -0.76, "r²SCAN+rVV10 in VASP": -0.77}, "bonds_to_the_face": {"O–Ti": {"for_each_molecule": 2.0, "mean_Å": 2.02}}, "heights_Å": [3.0], "spacing_Å": 13.0, "hidden_share": 0.11, "widest_opening_Å": 10.5, "charge_e": -0.62, "protons_on_the_face": {"O–H": 5}, "dipole_e_Å": 0.6, "levels_from_the_vacuum_eV": {"highest_filled": -7.42, "lowest_empty": -4.24}}, {"molecules": 2, "per_nm2": 1.4, "bonds_to_the_face": {"O–Ti": {"for_each_molecule": 2.0, "mean_Å": 2.05}, "C–Ti": {"for_each_molecule": 0.5, "mean_Å": 2.43}}, "heights_Å": [3.0, 3.1], "spacing_Å": 5.0, "hidden_share": 0.24, "widest_opening_Å": 8.3, "charge_e": -0.63, "protons_on_the_face": {"O–H": 4}, "dipole_e_Å": 0.94, "levels_from_the_vacuum_eV": {"highest_filled": -6.98, "lowest_empty": -3.81}}, {"molecules": 3, "per_nm2": 2.0, "bonds_to_the_face": {"O–Ti": {"for_each_molecule": 2.3, "mean_Å": 2.13}, "C–Ti": {"for_each_molecule": 0.7, "mean_Å": 2.53}}, "hydrogen_bonds": {"the face's O–H to its O": {"for_each_molecule": 0.3, "mean_Å": 1.69}}, "heights_Å": [3.0, 3.1, 3.2], "spacing_Å": 4.2, "hidden_share": 0.36, "widest_opening_Å": 5.5, "charge_e": -0.66, "protons_on_the_face": {"O–H": 3}, "dipole_e_Å": 1.2, "levels_from_the_vacuum_eV": {"highest_filled": -6.62, "lowest_empty": -3.49}}, {"molecules": 4, "per_nm2": 2.7, "bonds_to_the_face": {"O–Ti": {"for_each_molecule": 2.2, "mean_Å": 2.1}, "C–Ti": {"for_each_molecule": 0.5, "mean_Å": 2.51}}, "heights_Å": [0.8, 3.0, 3.1, 3.2], "spacing_Å": 3.7, "hidden_share": 0.47, "widest_opening_Å": 5.3, "charge_e": -0.64, "protons_on_the_face": {"O–H": 2}, "dipole_e_Å": 1.31, "levels_from_the_vacuum_eV": {"highest_filled": -6.49, "lowest_empty": -3.37}}, {"molecules": 5, "per_nm2": 3.4, "bonds_to_the_face": {"O–Ti": {"for_each_molecule": 2.4, "mean_Å": 2.13}, "C–Ti": {"for_each_molecule": 0.4, "mean_Å": 2.53}}, "heights_Å": [0.3, 0.9, 3.0, 3.0, 3.3], "spacing_Å": 3.0, "hidden_share": 0.58, "widest_opening_Å": 5.3, "charge_e": -0.66, "protons_on_the_face": {"O–H": 1}, "dipole_e_Å": 1.38, "levels_from_the_vacuum_eV": {"highest_filled": -6.43, "lowest_empty": -3.27}}, {"molecules": 6, "per_nm2": 4.1, "is": "the full layer", "bonds_to_the_face": {"O–Ti": {"for_each_molecule": 2.3, "mean_Å": 2.13}, "C–Ti": {"for_each_molecule": 0.3, "mean_Å": 2.53}}, "heights_Å": [0.3, 1.0, 1.7, 2.3, 2.3, 3.7], "spacing_Å": 3.1, "hidden_share": 0.7, "widest_opening_Å": 4.9, "charge_e": -0.65, "dipole_e_Å": 1.1, "levels_from_the_vacuum_eV": {"highest_filled": -6.67, "lowest_empty": -3.8}}]}, "full_layer": {"criterion": "By our own criterion the layer is full once further molecules would each gain over 1.0 eV less than the first, on average. That is, roughly and within bounds of our own, how much more weakly a molecule could bind and still be taken up and stay at 200 °C.", "molecules": 6, "per_nm2": 4.1, "beyond": "The search saw no open site left of the sort that this form needs.", "count_by_each_method_among_the_listed_coverages": {"r²SCAN+rVV10": 6, "rev-vdW-DF2": 6, "optB88-vdW": 6, "HSE06-D3(BJ)": 6, "ωB97M-V": 6}}, "values": [{"quantity": "the energy of adding the first molecule", "eV": {"r²SCAN+rVV10": -0.78, "rev-vdW-DF2": -0.64, "optB88-vdW": -0.71, "HSE06-D3(BJ)": -0.73, "ωB97M-V": -0.76, "r²SCAN+rVV10 in VASP": -0.77}, "agreement": "The slab's 5 methods with dispersion agree on the sign, and span 0.14 eV, or 18% of r²SCAN+rVV10's value."}, {"quantity": "the mean energy of adding a molecule, up to the full layer", "eV": {"r²SCAN+rVV10": -0.27, "rev-vdW-DF2": -0.18, "optB88-vdW": -0.28, "HSE06-D3(BJ)": -0.22, "ωB97M-V": -0.26, "r²SCAN+rVV10 in VASP": -0.27}, "agreement": "The slab's 5 methods with dispersion agree on the sign, and span 0.10 eV, or 37% of r²SCAN+rVV10's value."}], "structure": {"about": "The full layer as r²SCAN+rVV10 relaxed it, in Å, without the hydrogens on carbon. The vacuum lies along +z.", "cell_in_the_plane": [[13.0, 0.0], [-6.5, 11.26]], "molecules": ["C 2.21 4.92 17.55; C 1.92 6.17 16.79; O 0.73 6.49 16.58; O 2.91 6.88 16.40", "C 5.18 5.72 19.79; C 4.65 6.91 19.03; O 3.69 7.56 19.37; O 5.38 7.20 17.95", "C 8.03 12.06 16.88; C 6.82 12.18 16.00; O 6.18 11.08 15.80; O 6.50 13.29 15.55", "C 11.06 -0.32 18.29; C 10.19 0.49 17.39; O 10.07 0.29 16.14; O 9.53 1.45 17.88", "C 4.90 0.63 16.21; C 6.06 1.57 16.06; O 7.24 1.11 16.28; O 5.82 2.76 15.74", "C 1.33 9.77 18.36; C 0.73 9.28 17.11; O 1.42 9.16 16.02; O -0.48 8.92 17.03"], "atoms_of_the_face_that_they_are_bonded_to": "Ti -1.43 2.84 14.12; Ti 2.91 8.39 14.86; Ti 8.91 2.27 16.11; Ti 5.32 7.34 16.11; Ti 4.77 10.65 14.53; Ti 7.20 4.29 15.14; Ti -0.27 7.86 15.29"}, "run_times": ["search for a layer's packing with the learned potential PET-MAD and D3(BJ), 7 runs (124 to 166 atoms): 4 to 435 s each on 32 vCPUs (AMD EPYC).", "r²SCAN+rVV10 relaxation in our DFT code, with the learned potential PET-MAD choosing the steps, 3 runs (117 to 142 atoms): 31 to 151 s each on 16 vCPUs (AMD EPYC).", "r²SCAN+rVV10 single point in our DFT code, with a search for lower electronic states, 9 runs (117 to 147 atoms): 110 to 198 s each on 16 vCPUs (AMD EPYC).", "anneals by molecular dynamics, and relaxations with a learned potential, and not DFT, 6 runs (122 to 147 atoms): 106 to 166 s each on one shared H100.", "r²SCAN+rVV10 start of a relaxation in our DFT code, with the learned potential PET-MAD choosing the steps, 30 runs (122 to 147 atoms): 57 to 261 s each on 16 vCPUs (AMD EPYC, Intel Xeon).", "r²SCAN+rVV10 relaxation of a molecule in our DFT code, with the learned potential PET-MAD choosing the steps, 2 runs (3 to 8 atoms): 19 to 28 s each on 8 vCPUs (AMD EPYC, Intel Xeon).", "r²SCAN+rVV10 single point of a molecule in our DFT code, with a search for lower electronic states, 2 runs (3 to 8 atoms): 21 to 28 s each on 8 vCPUs (AMD EPYC, Intel Xeon).", "search for a layer's weakest molecule with the learned potential PET-MAD and D3(BJ) (159 atoms): 116 s on 16 vCPUs (Intel Xeon).", "rev-vdW-DF2 single point in our DFT code, with a search for lower electronic states, 8 runs (117 to 147 atoms): 75 to 102 s each on 16 vCPUs (AMD EPYC, Intel Xeon).", "optB88-vdW single point in our DFT code, with a search for lower electronic states, 8 runs (117 to 147 atoms): 57 to 86 s each on 16 vCPUs (AMD EPYC, Intel Xeon).", "HSE06-D3(BJ) single point in our DFT code, with a search for lower electronic states, 6 runs (117 to 142 atoms): 18 to 21 s each on one H200.", "ωB97M-V single point in our DFT code, with a search for lower electronic states, 8 runs (117 to 147 atoms): 38 to 51 s each on one H200.", "HSE06-D3(BJ) single point in our DFT code, with a search for lower electronic states, 2 runs (137 to 147 atoms): 22 to 24 s each on one H100.", "rev-vdW-DF2 single point of a molecule in our DFT code, with a search for lower electronic states, 2 runs (3 to 8 atoms): 15 to 16 s each on 8 vCPUs (AMD EPYC).", "optB88-vdW single point of a molecule in our DFT code, with a search for lower electronic states, 2 runs (3 to 8 atoms): 15 to 16 s each on 8 vCPUs (AMD EPYC).", "HSE06-D3(BJ) single point of a molecule in our DFT code, with a search for lower electronic states, 2 runs (3 to 8 atoms): 19 s each on 8 vCPUs (AMD EPYC).", "ωB97M-V single point of a molecule in our DFT code, with a search for lower electronic states, 2 runs (3 to 8 atoms): 51 to 56 s each on 8 vCPUs (AMD EPYC)."]}